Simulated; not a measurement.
{"formula": "GeO2", "space_group": "P4_2/mnm", "property": "point defect", "of": {"defect": "C on O's site"}, "method": {"name": "r²SCAN supercell at one k-point, searched from several starting structures in PBEsol, corrected for its size, and set against HSE06's band edges", "program": "VASP 6.6.1, with our DFT code for the band edges and the permittivity, and pydefect 0.10.1 for the correction", "known_error": "Twenty-four acceptors' levels were 0.26 eV from measured ones on average, and mostly too deep; formation energies were 0.5 eV off for Schottky and Frenkel pairs, nearly all in halides, and a like calculation of neutral oxygen vacancies was 0.8 eV off."}, "notes": ["Charges from 0 to −2 were calculated, in a supercell of 96 atoms whose images lie 10.5 Å apart. There, at one mean-value k-point, away from Γ, VASP relaxed six defect structures with PBEsol, and then, with r²SCAN, the best at each charge that the defect held. A relaxation stops, often at its first step in the second functional, once it is predicted to gain under 4 meV more in the first or 8 meV in the second, and that gain is counted. One that runs out of steps may have up to 50 meV left. The size correction (after Kumagai and Oba) uses a static permittivity of 10.4 to 14.1 by axis.", "O₂ is taken as no richer than at 1000 K and 1 bar, and all else is at 0 K.", "The remaining notes are on the crystal's structure and ground state.", "The gap in r²SCAN is typically 20 to 30% too narrow, by our tests."], "caution": "Some of these results are doubtful; see the notes after them.", "structure": {"cell": {"a": 4.411, "c": 2.87}, "sites": [["Ge", "2a", 0, 0, 0], ["O", "4f", 0.306, 0.306, 0]], "relaxed_in": "r²SCAN", "starting_structure": "a calculated one from the Materials Project"}, "values": {"host_band_gap_eV": 3.73, "stable_charges": [0, -1], "further_charges_may_be_stable": true, "transition_levels": [{"charges": "0/-1", "above_valence_band_eV": 2.2, "below_conduction_band_eV": 1.53}], "formation_energy_with_fermi_level_at_valence_band_top_eV": {"0": 4.88, "-1": 7.08}, "formation_energy_with_fermi_level_in_mid_gap_eV": 4.88, "growth_for_these_energies": {"favours_the_defect": "most", "chemical_potentials_from_elements_at_0_K_eV": {"C": 0.0, "O": -2.73}, "in_equilibrium_with": ["elemental C", "elemental Ge"]}, "unpaired_electrons": {"0": 0, "-1": 1}, "capture_of_a_carrier": {"charge_before": -1, "captures": "hole", "zero_phonon_line_eV": 2.2, "relaxation_energy_eV": 0.81, "mean_phonon_energy_meV": 70, "huang_rhys_factor": 11.4, "classical_barrier_to_nonradiative_capture_eV": 0.6, "emission_peak_if_radiative_eV": 1.4, "emission_width_at_300_K_eV": 0.6}}, "ground_state": {"method": "r²SCAN", "program": "our DFT code", "energy_above_hull_meV_per_atom": 0, "magnetic_order": "none"}, "notes_on_the_results": {"notes": ["Aligned by the mean electrostatic potential, HSE06's valence-band top lies 0.93 eV below r²SCAN's, and its conduction-band bottom 0.32 eV above r²SCAN's, whose gap is 2.48 eV with the supercell's settings. Unless it is said below, a deep level stays put while those edges move, so its depth changes by that edge's shift.", "At a charge of −1, with one unpaired electron and 74% of the atoms' spin on one C, it has 3 Ge at 1.88 Å, where O had 3 Ge at 1.88 to 1.91 Å. At a charge of 0, it has 3 Ge at 1.93 Å, where O had 3 Ge at 1.88 to 1.91 Å.", "At a charge of −1 the defect can capture a hole from the valence-band top, which frees 2.20 eV. The atoms then move, by 1.1 amu^½ Å in mass-weighted distance, and give 0.81 eV to phonons, so the emission peaks at 1.40 eV. Of that relaxation, 0.35 eV is the correction for the cell's size, mostly for the ions' polarisation beyond it. The motion and its forces are only those within the cell. By the forces that set off that motion, the phonons' mean energy is 70 meV, and so the Huang–Rhys factor is 11. That makes the band 0.56 eV wide at half its height in the cold, and 0.60 eV at 300 K. The two states' parabolas cross 0.60 eV up, which is the classical barrier to capture without light. Any error in HSE06's gap passes into these energies. Stiff modes rule the phonons' mean energy, so the Huang–Rhys factor is a lower bound. In our tests in GaN, this method's emission peaks were 0.15 to 0.9 eV too low.", "No run was made at a positive charge, since the search stops where PBEsol shows no level of the defect's own for more holes, so such a state isn't ruled out.", "With the Fermi level at the valence-band top, the formation energy is 11.90 eV at a charge of −2. By these runs that charge is never stable, and in a larger cell the defect may not keep it.", "Only the nearest neighbours are listed, so longer bonds may be left out. HSE06 often makes so wide a gap too narrow, by a few tenths of an eV or, in the widest, by over 2 eV, so levels may lie further from one edge or both than is given, and one just inside the true gap may be missed. The edges' error also passes into the formation energies of charged states, and of those with a shallow or localised carrier.", "The remaining notes are on the crystal's structure and ground state.", "The crystal's relaxation began in space group Pnnm with 6 atoms in the primitive cell, and ended within 0.03 Å of the higher symmetry of space group P4_2/mnm."]}, "run_times": {"this_property": ["Our DFT code, r²SCAN single point (6 atoms, 160 k-points): 4 s on 4 vCPUs (AMD EPYC).", "Our DFT code, HSE06 single point (6 atoms, 200 k-points): 8 s on 16 vCPUs (AMD EPYC).", "Our DFT code, r²SCAN single point with band energies (6 atoms, 490 k-points, bands at 4 k-points): 6 s on 4 vCPUs (AMD EPYC).", "Our DFT code, r²SCAN DFPT Γ-point phonons, permittivity and Born charges with their ground state (6 atoms, 250 k-points, further k-points of its own for the field's response): 23 s on 4 vCPUs (AMD EPYC).", "pydefect, finite-size charge corrections, 6 runs: 2 to 3 s each on 4 vCPUs (AMD EPYC), summing to 16 s.", "Its runs, timed or not, include those on the perfect crystal, and any on an element, but not those behind its hull of competing phases."]}}